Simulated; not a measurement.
{"formula": "YSc2Zn6", "space_group": "P6/mmm", "property": "optical response and colour of a metal", "method": {"name": "r²SCAN", "program": "dft", "known_error": "In our tests on 21 metals, its reflectance near 633 nm missed the measured one by 4 percentage points in the median, but by 19 to 28 in copper, TiN and AuAl₂, and in an earlier test by 38 in VN."}, "notes": ["The spectrum is that of independent particles, without local fields or spin–orbit coupling. The free electrons' damping isn't calculated, but taken as 0.1 eV. The transitions between bands are smeared by 0.1 eV, and their lifetimes, which would smooth peaks and dips, are left out.", "A reflectance is a flat surface's at normal incidence, and the colour is that of its mirror reflection in daylight. They and ε are means over polarisations. The film is free-standing and has that mean ε, and the sunlight is AM1.5G. The sphere is far smaller than the wavelength, and a value for a range is a mean over photon energy.", "The lowest plasmon is taken as the first energy at which ε₁ rises through zero with an ε₂ under 2, or under 5 if that zero is sharp. The strongest peak of energy loss can lie far higher. Over 8 eV ε₁ often grazes zero, so the plasmon can be many eV wide, and another zero could have counted. Its energy hasn't been tested against measurement."], "values": {"unscreened_plasma_energy_of_free_electrons_eV": 5.2, "least_unscreened_plasma_energy_over_polarisations_eV": 4.42, "polarisation_of_plasmon_and_onset": "along c", "lowest_plasmon_eV": 13.69, "interband_onset_eV": null, "reflectance_percent": {"450 nm": 38, "550 nm": 50, "633 nm": 59, "650 nm": 60}, "permittivity_at_633_nm": {"ε1": -6.6, "ε2": 12}, "interband_ε2": {"0.5 eV": 36, "0.75 eV": 35, "1 eV": 17, "1.25 eV": 21, "1.5 eV": 18, "2 eV": 11, "3 eV": 7.2, "5 eV": 11}, "plasmonic_quality_−ε1/ε2_at_633_nm": 0.55, "colour_CIELAB": {"L*": 76, "a*": 5, "b*": 14, "C*": 15}, "sunlight_absorbed_by_an_opaque_piece_percent": 40, "daylight_through_a_10_nm_film_percent": 43, "width_of_hyperbolic_range_eV": 0.0, "absorption_of_a_small_sphere_in_water_um2_per_um3": {"400 to 700 nm": 25, "700 to 1350 nm": 6.4}, "mean_interband_ε2_from_800_to_2500_nm": 25}, "structure": {"cell": {"a": 7.527, "c": 3.316}, "sites": [["Y", "1a", 0, 0, 0], ["Sc", "2c", "1/3", "2/3", 0], ["Zn", "6k", 0.3379, 0, 0.5]], "relaxed_in": "r²SCAN", "starting_structure": "a calculated one from the Alexandria database"}, "ground_state": {"method": "r²SCAN", "program": "dft", "energy_above_hull_meV_per_atom": 29, "magnetic_order": "none"}, "notes_on_the_results": {"notes": ["The free electrons' plasma energy is 5.20 eV (4.4 across c and 6.5 along c). The plasmon is given for light polarised along c, where the crystal conducts best. That polarisation's ε₁ first rises through zero at 3.33 eV, but with an ε₂ of 6.7 that is too damped to count as a plasmon. The lowest zero that is sharp, or has little loss, is the plasmon at 13.69 eV.", "Up to 8 eV, the mean ε₂ of the transitions between bands has a local peak of 13 at 3.9 eV. For light polarised along c, the ε₂ of the transitions between bands is already over 1 at 0.3 eV, the lowest energy that is looked at, so no onset is given. A clear window, in which it stays under 1 just above the plasmon, is looked for only where the plasmon lies under 5 eV.", "At 633 nm, depending on the polarisation, it reflects 58% across c and 63% along c, a contrast of 5 points.", "Between 0.5 and 5 eV, a small sphere of it in water absorbs with its most prominent peak at 2.40 eV, where its cross-section for each volume is 29 μm² per μm³ and ε is 0.18 + 6.3i for the polarisation that absorbs most. By 5 eV that cross-section has risen further, to 54. The sphere's plasmon needs ε₁ near −3.5 and a small ε₂.", "From 2.39 eV to 3.32 eV, ε₁ is negative for one polarisation and positive for another, and that is the widest of several such stretches. But to count as hyperbolic it has to be larger in size than ε₂ in both, and no such range is 0.05 eV wide. Within that stretch it comes nearest at 2.84 eV, where ε is 3.5 + 7.7i across c and −3.5 + 8.0i along c."]}, "run_times": {"this_property": ["r²SCAN single point with independent-particle optics (9 atoms, 468 k-points, 118 bands, k·p interpolation between the k-points): 69 s on 4 vCPUs (AMD EPYC)."]}}